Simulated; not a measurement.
{"formula": "Rb2Sb2Se3S", "space_group": "P1", "property": "band gap under pressure", "method": {"name": "r²SCAN+rVV10, from cells of slightly less and more volume with the shape and atoms relaxed, at 0 K", "program": "dft", "known_error": "In our tests of r²SCAN on nine mostly stiff crystals without moments, the gap's dE/d ln V was on average 1.0 eV from the measured one and its dE/dP 7 meV per GPa, though a soft crystal's error per GPa can be many times that."}, "notes": ["The slopes leave out spin–orbit coupling, which can change them.", "The remaining notes are on the crystal's structure and ground state.", "The gap in r²SCAN+rVV10 is typically 20 to 30% too narrow, by our tests."], "caution": "Some of these results are doubtful; see the notes after them.", "values": {"gap_slope_with_pressure_meV_per_GPa": null, "gap_slope_with_log_volume_eV": null, "least_direct_gap_slope_with_log_volume_eV": null, "hydrostatic_bulk_modulus_GPa": 13.2}, "structure": {"cell": {"a": 6.63, "b": 6.794, "c": 7.117, "alpha": 113.72, "beta": 106.92, "gamma": 93.58}, "sites": [["Rb", "1a", 0, 0, 0], ["Rb", "1a", 0.3137, 0.7146, 0.4805], ["Sb", "1a", 0.5668, 0.44, 0.9929], ["Sb", "1a", 0.7319, 0.2567, 0.4662], ["Se", "1a", 0.3674, 0.2346, 0.5242], ["Se", "1a", 0.8017, 0.6285, 0.4579], ["Se", "1a", 0.9313, 0.4637, 0.9297], ["S", "1a", 0.5105, 0.0928, 0.0101]], "relaxed_in": "r²SCAN+rVV10", "starting_structure": "a calculated one from the Open Quantum Materials Database"}, "ground_state": {"method": "r²SCAN+rVV10", "program": "dft", "energy_above_hull_meV_per_atom": 21, "band_gap_eV": 1.68, "band_gap_with_spin_orbit_eV": 1.63, "magnetic_order": "none"}, "notes_on_the_results": {"notes": ["With 2% less and more volume (steps of 0.02 in ln V), and the shape and atoms relaxed, the pressure changes by +0.27 and −0.26 GPa, which is a bulk modulus of 13.2 GPa. Each 1% of volume changes a by 0.38%, b by 0.41% and c by 0.07%, and the angles too.", "The r²SCAN+rVV10 gap changes by +9 meV when squeezed and by +1 meV when stretched. Those make no single slope. The squeezed side alone gives a dE/d ln V of −0.44 eV and the stretched side 0.06, and neither counts as a result.", "The least direct gap changes by +5 meV when squeezed and by +5 meV when stretched. Those make no single slope. The squeezed side alone gives a dE/d ln V of −0.24 eV and the stretched side 0.25, and neither counts as a result."]}, "run_times": {"this_property": ["r²SCAN+rVV10 relaxation in a fixed cell, 11 runs (8 atoms, 150 k-points): from 20 s (1 step) to 64 s (8 steps) on 16 vCPUs, summing to 7.5 min.", "r²SCAN+rVV10 single point with band energies, 3 runs (8 atoms, 36 k-points, bands at 72 k-points): 11 to 23 s each on 16 vCPUs (Intel Xeon), summing to 56 s.", "Together these used 2.2 vCPU-hours."]}}